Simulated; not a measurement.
{"formula": "Na2MgGeSe4", "space_group": "I-42m", "property": "effective masses", "method": {"name": "r²SCAN without spin–orbit coupling or phonons, as the bare bands' conductivity masses, averaged over each edge's carriers at 300 K", "program": "The DFT code and BoltzTraP2 26.3.1", "known_error": "In our tests against HSE06 with spin–orbit coupling, r²SCAN's mean masses were 8% off for the electrons of 12 semiconductors and 13% off for the holes of nine, which were mostly too light."}, "notes": ["A carrier's mass is the harmonic mean over directions.", "The distance to the next band is the least at one k-point, among the states within 0.1 eV of the edge.", "Coordinates of k are in the reciprocal axes of the conventional cell.", "The remaining notes are on the crystal's structure and ground state.", "The gap in r²SCAN is typically 20 to 30% too narrow, by our tests."], "values": {"electron_mass_mₑ": 0.5, "electron_masses_by_direction_mₑ": {"in the ab plane": 0.49, "along c": 0.52}, "electron_density_of_states_mass_mₑ": 0.48, "effective_density_of_conduction_states_at_300_K_per_cm3": 8.4e+18, "conduction_bottom_at": "zone-boundary point k = (1, 0, 0)", "distance_to_the_next_conduction_band_eV": 2.03, "hole_mass_mₑ": 0.93, "hole_masses_by_direction_mₑ": {"in the ab plane": 0.68, "along c": 3.6}, "hole_density_of_states_mass_mₑ": 1.2, "effective_density_of_valence_states_at_300_K_per_cm3": 3.3e+19, "valence_top_at": "zone-boundary point k = (1, 0, 0)", "distance_to_the_next_valence_band_eV": 0.2}, "structure": {"cell": {"a": 7.603, "c": 6.588}, "sites": [["Na", "4c", 0, 0.5, 0], ["Mg", "2a", 0, 0, 0], ["Ge", "2b", 0, 0, 0.5], ["Se", "8i", 0.1735, 0.1735, 0.2775]], "relaxed_in": "r²SCAN", "starting_structure": "a calculated one from the Alexandria database"}, "ground_state": {"method": "r²SCAN", "program": "dft", "energy_above_hull_meV_per_atom": 19, "magnetic_order": "none"}, "run_times": {"this_property": ["r²SCAN single point with band energies, 2 runs (8 atoms, 45 k-points): 12 s (bands at 36 k-points) and 16 s (bands at 28 k-points) on 4 vCPUs (Intel Xeon).", "r²SCAN single point with band energies, 4 runs (8 atoms, 45 k-points): from 10 s (bands at 160 k-points) to 30 s (bands at 320 k-points) on 16 vCPUs (Intel Xeon), summing to 74 s.", "BoltzTraP2, band interpolation and Boltzmann transport (8 atoms, 4 bands, 434 irreducible k-points): 12 s on 4 vCPUs (AMD EPYC).", "Together these used 22 vCPU-minutes."]}}